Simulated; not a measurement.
{"formula": "CsSeO2F", "space_group": "P2_1/m", "property": "relaxed structure and formation energy", "method": {"name": "r²SCAN+rVV10", "program": "dft"}, "notes": ["A learned potential took the relaxation's first steps, and DFT finished it. No distortion of lower symmetry was looked for, except any that an order of spins or orbitals brings, so the crystal may be unstable against one.", "The hull is built from a list of measured and predicted phases of these elements, in the same method. Most of those were relaxed by a learned potential and then loosely by DFT, which in a few left the potential's cell as it was.", "The formation energy is relative to bcc Cs, trigonal Se, O₂ molecules and F₂ molecules.", "The gap in r²SCAN+rVV10 is typically 20 to 30% too narrow, by our tests."], "values": {"formation_energy_eV_per_atom": -1.697, "energy_above_hull_meV_per_atom": 31, "cohesive_energy_eV_per_atom": 3.71, "band_gap_eV": 3.87, "gap_is_direct": true, "least_direct_gap_eV": 3.87, "density_g_per_cm3": 4.0, "volume_Å3_per_atom": 21.84, "magnetic_order": "none", "dimensions_of_bonding": 3, "is_polar": false, "nearest_neighbours_Å": {"Se–O": 1.64, "Se–F": 1.89, "Cs–O": 3.05}, "neighbours": {"Cs": "6 O (2 at 3.05, 2 at 3.07 and 2 at 3.20 Å) and 3 F (1 at 3.12 and 2 at 3.60 Å)", "Se": "2 O at 1.64 Å (107° apart) and 1 F at 1.89 Å", "O": "1 Se at 1.64 Å and 3 Cs (1 at 3.05, 1 at 3.07 and 1 at 3.20 Å)", "F": "1 Se at 1.89 Å and 3 Cs (1 at 3.12 and 2 at 3.60 Å)"}, "shortest_distances_of_other_pairs_Å": {"Cs–Se": 3.88}, "lowest_mixture_of_other_formulas": [{"formula": "Cs2Se2O5", "space_group": "Pbca", "share_of_atoms": 0.45, "formation_energy_eV_per_atom": -1.418, "structure_is_by_analogy": true}, {"formula": "Cs2SeOF4", "space_group": "Cmcm", "share_of_atoms": 0.4, "formation_energy_eV_per_atom": -2.339, "structure_is_by_analogy": true}, {"formula": "SeO2", "space_group": "P4_2/mbc", "share_of_atoms": 0.15, "formation_energy_eV_per_atom": -0.753, "structure_is_from": "the Materials Project"}], "energy_above_that_mixture_meV_per_atom": -10}, "structure": {"cell": {"a": 4.773, "b": 6.403, "c": 7.66, "beta": 111.13}, "sites": [["Cs", "2e", 0.1532, 0.25, 0.323], ["Se", "2e", 0.4401, 0.25, 0.8654], ["O", "4f", 0.3811, 0.0434, 0.7301], ["F", "2e", 0.0675, 0.25, 0.8995]], "relaxed_in": "r²SCAN+rVV10", "before_relaxation": {"source": "a calculated one, made by putting other elements into a structure from the Materials Project or the Crystallography Open Database and relaxing it with the learned potential PET-OMat", "space_group": "P2_1/m", "cell": {"a": 4.947, "b": 6.662, "c": 8.034, "beta": 107.83}, "sites": [["Cs", "2e", 0.1533, 0.25, 0.3153], ["Se", "2e", 0.4212, 0.25, 0.8372], ["O", "4f", 0.3604, 0.0479, 0.7088], ["F", "2e", 0.0756, 0.25, 0.9012]]}}, "notes_on_the_results": {"notes": ["The crystal lies 31 meV per atom above another structure of this formula, one from our own calculations in space group Cm. That structure has a formation energy of −1.728 eV per atom and 19.4 Å³ per atom, and is listed with 5 atoms in its primitive cell. On its own mesh of k-points, that structure's gap is 3.1 eV in r²SCAN+rVV10.", "No moments survive from a start with parallel spins.", "The band gap is direct, at the zone-boundary point k = (0.5, 0, 0). The conduction bands are as low at the zone-boundary point k = (0.5, 0, −0.5), to within 0.01 eV. Here k is in the reciprocal axes of the conventional cell."], "on_the_method": {"known_error": "On compounds with a large volume per atom in our tests, it missed measured formation enthalpies by 0.06 eV per atom and volumes by 1.7% on average. Its competing phases and elements may have used any of our builds. Put on one zero, their energies agreed within 0.13 meV per atom in nine of ten, but about one magnetic run in fifty ended in another state."}}, "run_times": {"relaxation_and_ground_state": ["r²SCAN+rVV10 single point (10 atoms, 54 k-points, spin-polarised): 17 s on 4 vCPUs (AMD EPYC).", "r²SCAN+rVV10 single point (10 atoms, 180 k-points): 11 s on 16 vCPUs (Intel Xeon).", "r²SCAN+rVV10 relaxation (10 atoms, 54 k-points, 8 steps): 10 s on 16 vCPUs (AMD EPYC).", "r²SCAN+rVV10 single point with band energies (10 atoms, 54 k-points, bands at 121 k-points): 11 s on 16 vCPUs (AMD EPYC).", "r²SCAN+rVV10 single point with band energies, 2 runs (10 atoms, 54 k-points): 8 s (bands at 33 k-points) and 11 s (bands at 30 k-points) on 4 vCPUs.", "Together these used 11 vCPU-minutes."]}}